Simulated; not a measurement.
{"subject": "A step of wet etching: the In–O bond of In(OH)₂(H₂O)–OIn(OH)₂(H₂O), attacked in water by H₂PO₄⁻, with 3 further water molecules", "context": "The cluster is a free molecule that stands for one site of In₂O₃, with no lattice to hold it. A metal starts with at most four neighbours here, fewer than it has in many solids, and so may react far more easily than its film. Its levels include its uptake of water, which is taken to be fast, so they aren't like for like with a nonmetal's. It can take up only the case's own few waters, which it shares with any second metal, so it may still have too few. The etchant is met in hot phosphoric acid. Clusters and etchants are crossed systematically, so this needn't be a workable etch, and one step's rate isn't a film's etch rate.", "cluster_smiles": "[OH][In]([OH])(<-[OH2])[O:2][In:1]([OH])([OH])<-[OH2]", "etchant_smiles": "[O-:3]P(O)(O)=O", "numbered_atoms": "1 is the centre, 2 leaves it, and 3 or an atom like it attacks. Protons on N, O, S and halogens are free to move, so the names are of the starting forms.", "total_charge": -1, "method": {"search": "A learned potential (OrbMol-v2), with a correction for the solvent that we fitted to DFT, searched at random for the complexes, intermediates and saddles, with protons passing directly or by way of the other molecules. It kept only paths on which the named etchant breaks the named bond, though a water may bind the centre too, and which leave the cluster's other bonds whole. So an attack by another of the molecules, on another bond or on a capping group may be faster. It also left out structures with a further bridge to a metal, which can be much lower. Most of that search ran on a quicker network that we taught to copy the potential, which then refined the lowest. A second search tried more of the waters on each metal, and other ways of sharing them and their protons, at the minima and saddles of the likelier paths, and a third did so again at those that then seemed to decide the barrier. DFT converged those that seemed clearly lower, and ωB97M-V chose among them. B3LYP-D4 binds each of a metal's ligands about 10 kJ/mol more weakly than ωB97M-V. That, and its liking for H₃O⁺, were then allowed for in choosing those forms, the paths and the side wells. All structures are closed shells, so no path by way of radicals, or of the solid's own electrons and holes, was searched.", "structures_and_vibrations": "B3LYP-D4 in PySCF, in a C-PCM continuum of water with SMD's radii (but at least 2 Å for metals), then converged the lowest candidates, followed each saddle downhill to both its ends by relaxations in short steps, and gave the vibrations, by differences of its forces. Its basis is def2-SVP on H to F, and def2-TZVP on heavier atoms without the main groups' f functions, with diffuse functions on N, chalcogens and halogens. Every structure, vibration and energy here is from DFT or beyond. ", "energies": "Final energies are single points by PySCF, in the def2-TZVPD basis with density fitting, in SMD's continuum of water at 25 °C, with SMD18's radii for Br and I and at least 2 Å for each metal. Elements past Kr have def2's scalar-relativistic core potentials, and there is no other relativity, no spin–orbit coupling and no counterpoise correction. The second continuum is C-PCM, with 1.2 times the van der Waals radii (1.32 Å for H, and at least 2.4 Å for metals) and no surface tensions. The values in a vacuum are on the same structures. There most ions with two or more negative charges don't bind their last electrons, which only the basis holds in. CCSD(T) is a composite estimate of its basis limit in a vacuum, with ωB97M-V's solvation energy added: Hartree–Fock in quadruple zeta, MP2's correlation extrapolated from triple and quadruple zeta (both by PySCF), and Psi4's DLPNO-CCSD(T) less its local MP2 in triple zeta, with its normal cut-offs, but for a tight one on pairs and looser ones on triples. The bases are jun-cc-pV(n+d)Z for H, B to F and Al to Cl, cc-pwCVnZ for the d block, and aug-cc-pwCVnZ less its highest diffuse shell for the heavier p block, with core potentials from Cu on. The d block's outer cores and the heavier p block's d shells are correlated, and other cores are frozen. On 14 small reactions of ours, the local approximation was 0.014 eV (0.6% of their mean size) from canonical CCSD(T) on average, and at most 0.04 eV (3%), and bound every complex a little too weakly.", "charges_and_bond_orders": "Charges, Wiberg's bond orders (both in intrinsic atomic orbitals) and frontier levels are ωB97M-V's in SMD. Atoms are numbered by their lines in that point's own structure, and angles are in degrees.", "free_energies": "A free energy adds to each method's energy the zero-point and thermal terms of a rigid rotor and harmonic oscillator, with Grimme's free-rotor entropy for soft modes, at 1 mol/L. Each state is the lowest arrangement that was found for it, with no symmetry number or entropy of conformers, so values are for one bond. Changes of conformer and of hydrogen bonds, the moves of protons away from an intermediate's centre or within the reactants' and products' complexes, and a metal's uptake of water are all taken to be fast.", "barriers_and_rates": "The barrier is the largest rise in free energy along the path, from the separate reactants, their complex, or any intermediate that is reached before that rise's top. B3LYP-D4, with estimated thermal terms, judges which minima off the path are so reached. But where such a minimum seemed deep enough to raise the barrier, and its way in lay within about 30 kJ/mol of that top, ωB97M-V at 25 °C settles it for all methods. Every method's barrier is along the path that is lowest by ωB97M-V, which needn't be its own lowest. Rates are Eyring's, with no tunnelling or recrossing. The continuum is that of pure water at 25 °C at every temperature, which is a rough stand-in for a hot or concentrated bath, and its own entropy is counted in the energy. Bringing molecules together costs a gas's entropy here, so a barrier from the separate reactants probably grows too fast with temperature, by roughly 15 kJ/mol in 100 K, and these rates give no reliable activation energy."}, "known_errors": "These calculations missed their check against measurements, in every method. On 31 measured rates of molecules in water, ωB97M-V's barriers are 13 kJ/mol (17%) off on average, which is over a hundredfold in rate. It orders 49 of 53 clearly different pairs of molecules' rates rightly, but its differences are about as far off as the measured ones are large. Against 19 etch rates of Si, Ge and their compounds, each taken as one site's barrier, it's 27 kJ/mol (30%) off, and orders only 16 of 21 clear pairs rightly, so it doesn't predict selectivities. Its 22 activation energies are 30 kJ/mol (51%) too low on average. No molecule tested an oxidation, fluoride's attack on Si, or any bond of Si or Ge but Si–O, and nothing tested HfO₂, ZrO₂, a low-k film or any III–V compound but AlN. For metals, ωB97M-V's barriers are 15 kJ/mol (29%) too low on average for eight exchanges on dissolved Al and Ga. Against nine etch rates of metals' oxides they are 44 (54%) too low, and order only 8 of 14 clear pairs rightly. In our own tests, three new searches in place of the one, with an earlier and less thorough way of following them up, moved 102 barriers by 4 kJ/mol (6%) on average, 13 of them by over 10, and by at most 26. Converging and vibrating the structures again in a triple-zeta basis on every atom moved 21 smaller cases' barriers by 1.2 kJ/mol (1.4%) on average, and by at most 4. The forces leave out the grid's response. Adding it, on a finer grid, moved 34 structures' free energies by 0.3 kJ/mol on average (0.4% of a typical barrier), and by at most 3.", "separate_reactants": {"about": "The zero of every level is the cluster alone at 1 mol/L, and the etchant together with its waters at 1 mol/L, each in the continuum. The cluster's form has OH(In) and OH(In)(In) in place of the named form's O(In)(In) and OH₂(In), since none was found that is clearly lower by ωB97M-V. Its metal has taken up no more water there, so the other levels include any that it then binds.", "cluster": {"centre": "In6", "centre's_charge": 1.66, "centre's_neighbours": [{"atoms": "In6–O5", "group": "OH(In), which leaves", "length_ang": 2.16, "bond_order": 0.38, "charge": -0.91, "hydrogen_bonds_accepted": 0}, {"atoms": "In6–O7", "group": "OH", "length_ang": 2.063, "bond_order": 0.56, "charge": -0.96, "hydrogen_bonds_accepted": 1, "angle_from_the_leaving_atom": 94}, {"atoms": "In6–O8", "group": "OH", "length_ang": 2.091, "bond_order": 0.5, "charge": -0.92, "hydrogen_bonds_accepted": 1, "angle_from_the_leaving_atom": 99}, {"atoms": "In6–O9", "group": "OH", "length_ang": 2.041, "bond_order": 0.64, "charge": -0.98, "hydrogen_bonds_accepted": 0, "angle_from_the_leaving_atom": 112}], "highest_filled_eV": -10.6, "lowest_empty_eV": -0.136}, "etchant_with_its_waters": {"molecules": "H₂PO₄⁻ + 3 H₂O", "highest_filled_eV": -10.132}}, "mechanism": "binding first: the metal takes a new group, beside its waters or in place of one, and the bond breaks afterwards", "lowest_path_found": [{"point": "the reactants' complex", "molecules": "In₂H₁₅O₁₀⁺ + HPO₄²⁻", "free_energy_at_25_C_kJ_per_mol": {"ωB97M-V": -68.4, "PBE0-D3(BJ)": -59.1, "r²SCAN-D4": -82.8, "LC-ωPBE-D3(BJ)": -67.5, "ωB97M-V in C-PCM": -80.1}, "energy_without_thermal_terms_by_ωB97M-V_kJ_per_mol": -140.6, "centre": "In6", "centre's_charge": 1.59, "centre's_neighbours": [{"atoms": "In6–O5", "group": "OH(In), which leaves", "length_ang": 2.153, "bond_order": 0.38, "charge": -0.9, "hydrogen_bonds_accepted": 0}, {"atoms": "In6–O7", "group": "OH₂", "length_ang": 2.2, "bond_order": 0.34, "charge": -0.78, "hydrogen_bonds_accepted": 0, "angle_from_the_leaving_atom": 97}, {"atoms": "In6–O8", "group": "OH₂", "length_ang": 2.24, "bond_order": 0.3, "charge": -0.77, "hydrogen_bonds_accepted": 0, "angle_from_the_leaving_atom": 85}, {"atoms": "In6–O9", "group": "OH", "length_ang": 2.07, "bond_order": 0.58, "charge": -1.0, "hydrogen_bonds_accepted": 0, "angle_from_the_leaving_atom": 170}, {"atoms": "In6–O15", "group": "OH₂", "length_ang": 2.251, "bond_order": 0.29, "charge": -0.76, "hydrogen_bonds_accepted": 0, "angle_from_the_leaving_atom": 83}, {"atoms": "In6–O17", "group": "OH₂", "length_ang": 2.331, "bond_order": 0.24, "charge": -0.71, "hydrogen_bonds_accepted": 0, "angle_from_the_leaving_atom": 82}]}, {"point": "saddle 1", "what": "Between the two ends of its descents, In6–O10 forms and H23 moves from O13 to O8.", "unstable_mode_per_cm": "63i", "that_mode_mostly_changes": ["In6–O10"], "free_energy_at_25_C_kJ_per_mol": {"ωB97M-V": -56.4, "PBE0-D3(BJ)": -40.6, "r²SCAN-D4": -69.9, "LC-ωPBE-D3(BJ)": -50.1, "ωB97M-V in C-PCM": -85.0}, "energy_without_thermal_terms_by_ωB97M-V_kJ_per_mol": -123.9, "centre": "In6", "centre's_charge": 1.55, "centre's_neighbours": [{"atoms": "In6–O5", "group": "OH(In), which leaves", "length_ang": 2.161, "bond_order": 0.38, "charge": -0.9, "hydrogen_bonds_accepted": 0}, {"atoms": "In6–O7", "group": "OH", "length_ang": 2.092, "bond_order": 0.55, "charge": -1.02, "hydrogen_bonds_accepted": 0, "angle_from_the_leaving_atom": 112}, {"atoms": "In6–O8", "group": "OH", "length_ang": 2.126, "bond_order": 0.45, "charge": -0.91, "hydrogen_bonds_accepted": 1, "angle_from_the_leaving_atom": 88}, {"atoms": "In6–O9", "group": "OH", "length_ang": 2.135, "bond_order": 0.43, "charge": -0.9, "hydrogen_bonds_accepted": 2, "angle_from_the_leaving_atom": 88}, {"atoms": "In6–O10", "group": "O(P)", "length_ang": 2.743, "bond_order": 0.12, "charge": -1.02, "hydrogen_bonds_accepted": 2, "angle_from_the_leaving_atom": 83}, {"atoms": "In6–O15", "group": "OH₂", "length_ang": 2.324, "bond_order": 0.24, "charge": -0.74, "hydrogen_bonds_accepted": 0, "angle_from_the_leaving_atom": 144}], "other_changing_bonds": [{"atoms": "O8–H23", "length_ang": 1.439, "bond_order": 0.24}, {"atoms": "O13–H23", "length_ang": 1.057, "bond_order": 0.6}]}, {"point": "intermediate 1", "what": "an intermediate with the bond whole, and a new group other than water on the metal", "molecules": "In₂H₁₄PO₁₃⁻ + H₂O", "free_energy_at_25_C_kJ_per_mol": {"ωB97M-V": -99.9, "PBE0-D3(BJ)": -88.2, "r²SCAN-D4": -112.9, "LC-ωPBE-D3(BJ)": -97.7, "ωB97M-V in C-PCM": -130.2}, "energy_without_thermal_terms_by_ωB97M-V_kJ_per_mol": -170.3, "centre": "In6", "centre's_charge": 1.56, "centre's_neighbours": [{"atoms": "In6–O5", "group": "OH(In), which leaves", "length_ang": 2.178, "bond_order": 0.36, "charge": -0.91, "hydrogen_bonds_accepted": 0}, {"atoms": "In6–O3", "group": "OH₂", "length_ang": 2.293, "bond_order": 0.27, "charge": -0.75, "hydrogen_bonds_accepted": 0, "angle_from_the_leaving_atom": 86}, {"atoms": "In6–O7", "group": "OH₂", "length_ang": 2.265, "bond_order": 0.29, "charge": -0.74, "hydrogen_bonds_accepted": 0, "angle_from_the_leaving_atom": 175}, {"atoms": "In6–O8", "group": "OH₂", "length_ang": 2.247, "bond_order": 0.29, "charge": -0.77, "hydrogen_bonds_accepted": 0, "angle_from_the_leaving_atom": 88}, {"atoms": "In6–O9", "group": "OH", "length_ang": 2.083, "bond_order": 0.56, "charge": -1.01, "hydrogen_bonds_accepted": 0, "angle_from_the_leaving_atom": 98}, {"atoms": "In6–O14", "group": "O(P)", "length_ang": 2.135, "bond_order": 0.4, "charge": -1.03, "hydrogen_bonds_accepted": 0, "angle_from_the_leaving_atom": 92}]}, {"point": "saddle 2", "what": "Between the two ends of its descents, In6–O5 breaks.", "unstable_mode_per_cm": "96i", "that_mode_mostly_changes": ["O5–In6"], "free_energy_at_25_C_kJ_per_mol": {"ωB97M-V": -56.3, "PBE0-D3(BJ)": -49.1, "r²SCAN-D4": -70.4, "LC-ωPBE-D3(BJ)": -54.1, "ωB97M-V in C-PCM": -87.2}, "energy_without_thermal_terms_by_ωB97M-V_kJ_per_mol": -133.6, "centre": "In6", "centre's_charge": 1.57, "centre's_neighbours": [{"atoms": "In6–O5", "group": "OH(In), which leaves", "length_ang": 2.97, "bond_order": 0.08, "charge": -0.92, "hydrogen_bonds_accepted": 1}, {"atoms": "In6–O7", "group": "OH₂", "length_ang": 2.28, "bond_order": 0.26, "charge": -0.76, "hydrogen_bonds_accepted": 0, "angle_from_the_leaving_atom": 56}, {"atoms": "In6–O8", "group": "OH", "length_ang": 2.104, "bond_order": 0.48, "charge": -0.92, "hydrogen_bonds_accepted": 1, "angle_from_the_leaving_atom": 83}, {"atoms": "In6–O9", "group": "OH", "length_ang": 2.068, "bond_order": 0.58, "charge": -1.01, "hydrogen_bonds_accepted": 0, "angle_from_the_leaving_atom": 161}, {"atoms": "In6–O12", "group": "O(P)", "length_ang": 2.147, "bond_order": 0.41, "charge": -1.03, "hydrogen_bonds_accepted": 0, "angle_from_the_leaving_atom": 77}, {"atoms": "In6–O15", "group": "OH₂", "length_ang": 2.212, "bond_order": 0.33, "charge": -0.77, "hydrogen_bonds_accepted": 0, "angle_from_the_leaving_atom": 88}]}, {"point": "the products' complex", "molecules": "InH₉PO₉⁻ + InH₇O₅", "free_energy_at_25_C_kJ_per_mol": {"ωB97M-V": -65.2, "PBE0-D3(BJ)": -51.6, "r²SCAN-D4": -80.3, "LC-ωPBE-D3(BJ)": -59.9, "ωB97M-V in C-PCM": -95.6}, "energy_without_thermal_terms_by_ωB97M-V_kJ_per_mol": -141.8, "centre": "In6", "centre's_charge": 1.55, "centre's_neighbours": [{"atoms": "In6–O5", "group": "OH₂(In), which leaves", "length_ang": 3.661, "bond_order": 0, "charge": -0.76, "hydrogen_bonds_accepted": 0}, {"atoms": "In6–O7", "group": "OH₂", "length_ang": 2.346, "bond_order": 0.24, "charge": -0.74, "hydrogen_bonds_accepted": 0}, {"atoms": "In6–O8", "group": "OH₂", "length_ang": 2.259, "bond_order": 0.29, "charge": -0.76, "hydrogen_bonds_accepted": 0}, {"atoms": "In6–O9", "group": "OH", "length_ang": 2.074, "bond_order": 0.58, "charge": -1.0, "hydrogen_bonds_accepted": 0}, {"atoms": "In6–O14", "group": "O(P)", "length_ang": 2.137, "bond_order": 0.4, "charge": -1.03, "hydrogen_bonds_accepted": 0}, {"atoms": "In6–O16", "group": "OH₂", "length_ang": 2.35, "bond_order": 0.25, "charge": -0.75, "hydrogen_bonds_accepted": 0}, {"atoms": "In6–O17", "group": "OH", "length_ang": 2.139, "bond_order": 0.42, "charge": -0.89, "hydrogen_bonds_accepted": 2}]}], "barrier": {"at_25_C_kJ_per_mol": {"ωB97M-V": 43.6, "PBE0-D3(BJ)": 39.2, "r²SCAN-D4": 42.5, "LC-ωPBE-D3(BJ)": 43.6, "ωB97M-V in C-PCM": 43.0}, "range_over_the_methods_kJ_per_mol": 4.4, "that_range_as_percent_of_ωB97M-V's_barrier": 10, "by_ωB97M-V_it_runs": "from intermediate 1 to saddle 2", "its_parts_by_ωB97M-V_kJ_per_mol": {"energy_in_a_vacuum": -10.1, "the_continuum": 46.9, "zero_point_energy": 4.3, "thermal_enthalpy": -2.7, "minus_T_times_entropy": 5.3}, "the_same_rise_by_the_structures'_B3LYP-D4_kJ_per_mol": 44.4}, "rates": [{"celsius": 25, "barrier_by_ωB97M-V_kJ_per_mol": 43.6, "log10_of_the_rate_per_second_with_1_mol_per_L_of_etchant": {"ωB97M-V": 5.2, "PBE0-D3(BJ)": 5.9, "r²SCAN-D4": 5.3, "LC-ωPBE-D3(BJ)": 5.2, "ωB97M-V in C-PCM": 5.3}}, {"celsius": 80, "barrier_by_ωB97M-V_kJ_per_mol": 44.6, "log10_of_the_rate_per_second_with_1_mol_per_L_of_etchant": {"ωB97M-V": 6.3, "PBE0-D3(BJ)": 6.9, "r²SCAN-D4": 6.4, "LC-ωPBE-D3(BJ)": 6.3, "ωB97M-V in C-PCM": 6.4}}, {"celsius": 160, "barrier_by_ωB97M-V_kJ_per_mol": 46.4, "log10_of_the_rate_per_second_with_1_mol_per_L_of_etchant": {"ωB97M-V": 7.4, "PBE0-D3(BJ)": 7.9, "r²SCAN-D4": 7.5, "LC-ωPBE-D3(BJ)": 7.4, "ωB97M-V in C-PCM": 7.4}}], "another_path": {"mechanism": "binding first: the metal takes a new group, beside its waters or in place of one, and the bond breaks afterwards", "points": ["the reactants' complex", "saddle 1", "intermediate 1", {"point": "saddle 3", "what": "Between the two ends of its descents, In6–O14 forms and H24 moves from O14 to O3.", "unstable_mode_per_cm": "583i", "that_mode_mostly_changes": ["O3–H24", "O14–H24"], "free_energy_at_25_C_kJ_per_mol": {"ωB97M-V": -85.6, "PBE0-D3(BJ)": -78.3, "r²SCAN-D4": -102.3, "LC-ωPBE-D3(BJ)": -84.8, "ωB97M-V in C-PCM": -109.7}, "energy_without_thermal_terms_by_ωB97M-V_kJ_per_mol": -149.3, "centre": "In6", "centre's_charge": 1.53, "centre's_neighbours": [{"atoms": "In6–O5", "group": "OH(In), which leaves", "length_ang": 2.203, "bond_order": 0.35, "charge": -0.91, "hydrogen_bonds_accepted": 0}, {"atoms": "In6–O7", "group": "OH₂", "length_ang": 2.275, "bond_order": 0.28, "charge": -0.74, "hydrogen_bonds_accepted": 0, "angle_from_the_leaving_atom": 176}, {"atoms": "In6–O8", "group": "OH", "length_ang": 2.121, "bond_order": 0.45, "charge": -0.92, "hydrogen_bonds_accepted": 1, "angle_from_the_leaving_atom": 87}, {"atoms": "In6–O9", "group": "OH", "length_ang": 2.087, "bond_order": 0.55, "charge": -1.02, "hydrogen_bonds_accepted": 0, "angle_from_the_leaving_atom": 96}, {"atoms": "In6–O12", "group": "O(P)", "length_ang": 2.239, "bond_order": 0.32, "charge": -1.04, "hydrogen_bonds_accepted": 1, "angle_from_the_leaving_atom": 89}, {"atoms": "In6–O14", "group": "OH(P)", "length_ang": 2.371, "bond_order": 0.23, "charge": -0.93, "hydrogen_bonds_accepted": 0, "angle_from_the_leaving_atom": 93}], "other_changing_bonds": [{"atoms": "O3–H24", "length_ang": 1.261, "bond_order": 0.37}, {"atoms": "O14–H24", "length_ang": 1.161, "bond_order": 0.46}]}, {"point": "intermediate 2", "what": "an intermediate with the bond whole, and a new group other than water on the metal", "molecules": "In₂H₁₄PO₁₃⁻ + H₂O", "free_energy_at_25_C_kJ_per_mol": {"ωB97M-V": -95.2, "PBE0-D3(BJ)": -78.0, "r²SCAN-D4": -107.5, "LC-ωPBE-D3(BJ)": -90.1, "ωB97M-V in C-PCM": -114.2}, "energy_without_thermal_terms_by_ωB97M-V_kJ_per_mol": -160.2, "centre": "In6", "centre's_charge": 1.52, "centre's_neighbours": [{"atoms": "In6–O5", "group": "OH(In), which leaves", "length_ang": 2.209, "bond_order": 0.34, "charge": -0.9, "hydrogen_bonds_accepted": 0}, {"atoms": "In6–O7", "group": "OH₂", "length_ang": 2.302, "bond_order": 0.26, "charge": -0.74, "hydrogen_bonds_accepted": 0, "angle_from_the_leaving_atom": 177}, {"atoms": "In6–O8", "group": "OH", "length_ang": 2.135, "bond_order": 0.43, "charge": -0.93, "hydrogen_bonds_accepted": 1, "angle_from_the_leaving_atom": 89}, {"atoms": "In6–O9", "group": "OH", "length_ang": 2.096, "bond_order": 0.54, "charge": -1.02, "hydrogen_bonds_accepted": 0, "angle_from_the_leaving_atom": 97}, {"atoms": "In6–O12", "group": "O(P)", "length_ang": 2.242, "bond_order": 0.34, "charge": -1.09, "hydrogen_bonds_accepted": 0, "angle_from_the_leaving_atom": 87}, {"atoms": "In6–O14", "group": "O(P)", "length_ang": 2.256, "bond_order": 0.3, "charge": -1.03, "hydrogen_bonds_accepted": 1, "angle_from_the_leaving_atom": 92}]}, {"point": "saddle 4", "what": "Between the two ends of its descents, In6–O5 breaks.", "unstable_mode_per_cm": "82i", "that_mode_mostly_changes": ["O5–In6"], "free_energy_at_25_C_kJ_per_mol": {"ωB97M-V": -48.2, "PBE0-D3(BJ)": -35.3, "r²SCAN-D4": -60.6, "LC-ωPBE-D3(BJ)": -43.9, "ωB97M-V in C-PCM": -65.6}, "energy_without_thermal_terms_by_ωB97M-V_kJ_per_mol": -120.0, "centre": "In6", "centre's_charge": 1.57, "centre's_neighbours": [{"atoms": "In6–O5", "group": "OH(In), which leaves", "length_ang": 3.011, "bond_order": 0.06, "charge": -0.9, "hydrogen_bonds_accepted": 1}, {"atoms": "In6–O7", "group": "OH₂", "length_ang": 2.254, "bond_order": 0.28, "charge": -0.76, "hydrogen_bonds_accepted": 0, "angle_from_the_leaving_atom": 55}, {"atoms": "In6–O8", "group": "OH", "length_ang": 2.093, "bond_order": 0.5, "charge": -0.91, "hydrogen_bonds_accepted": 1, "angle_from_the_leaving_atom": 84}, {"atoms": "In6–O9", "group": "OH", "length_ang": 2.072, "bond_order": 0.56, "charge": -0.95, "hydrogen_bonds_accepted": 1, "angle_from_the_leaving_atom": 156}, {"atoms": "In6–O12", "group": "O(P)", "length_ang": 2.184, "bond_order": 0.39, "charge": -1.07, "hydrogen_bonds_accepted": 0, "angle_from_the_leaving_atom": 69}, {"atoms": "In6–O14", "group": "O(P)", "length_ang": 2.219, "bond_order": 0.33, "charge": -1.03, "hydrogen_bonds_accepted": 1, "angle_from_the_leaving_atom": 85}]}, "the products' complex"], "barrier_at_25_C_kJ_per_mol": {"ωB97M-V": 51.7, "PBE0-D3(BJ)": 53.0, "r²SCAN-D4": 52.3, "LC-ωPBE-D3(BJ)": 53.8, "ωB97M-V in C-PCM": 64.6}}, "net_reaction": {"about": "That bond's reaction with the neutral reagent, between separate molecules in the continuum with no explicit water, each at 1 mol/L but for water, which is pure. The form of [OH][In]([OH])(<-[OH2])[O][In]([OH])([OH])<-[OH2] that is used has OH(In) and OH(In)(In) in place of the named form's O(In)(In) and OH₂(In), since none was found that is clearly lower by ωB97M-V. Against eight measured equilibria, ωB97M-V's net reactions are 28 kJ/mol (109%) too favourable for the four in which HF replaces a borate's OH, and 6 (47%) off on average for the rest.", "smiles": "O=P(O)(O)O + [OH][In]([OH])(<-[OH2])[O][In]([OH])([OH])<-[OH2] >> O=P(O)(O)[O][In]([OH])([OH])<-[OH2] + [OH][In]([OH])([OH])<-[OH2]", "free_energy_at_25_C_kJ_per_mol": {"ωB97M-V": -13.1, "PBE0-D3(BJ)": -11.2, "r²SCAN-D4": -7.9, "LC-ωPBE-D3(BJ)": -13.2, "CCSD(T)": -13.7, "ωB97M-V in C-PCM": 2.3}, "energy_without_thermal_terms_by_ωB97M-V_kJ_per_mol": -5.1}, "other_saddles_or_held_points": {"about": "These are the structures' own B3LYP-D4 energies, with no thermal terms, above the reactants' complex. None is on the paths above.", "list": [{"between": ["intermediate 1", "an intermediate with the bond whole, and a new group other than water on the metal"], "is_a_saddle": true, "energy_kJ_per_mol": 17.8, "changing_bonds_ang": ["O–H 1.28", "O–H 1.15"]}, {"between": ["the reactants' complex", "an intermediate with the bond whole, and a new group other than water on the metal"], "is_a_saddle": false, "energy_kJ_per_mol": 38.0, "changing_bonds_ang": ["In–O 3.68"]}, {"between": ["intermediate 1", "an intermediate with the bond whole, and a new group other than water on the metal"], "is_a_saddle": true, "energy_kJ_per_mol": 40.5, "changing_bonds_ang": ["O–H 1.16", "O–H 1.26"]}, {"between": ["the products' complex", "an intermediate with the bond whole, and a new group other than water on the metal"], "is_a_saddle": true, "energy_kJ_per_mol": 45.7, "changing_bonds_ang": ["O–In 3.13"]}]}, "starts_in_the_search": 9831, "series": ["M(OH)₂(H₂O)–OM(OH)₂(H₂O), in which what changes is the element M", "In(OH)₂(H₂O) bound to a metal through O, in which what changes is the group that leaves", "In(OH)₂(H₂O)–OIn(OH)₂(H₂O) with each etchant"], "structures_ang": {"the separate cluster": ["O 0.322 1.838 3.271", "In 0.537 1.237 1.348", "O 1.541 2.060 -0.217", "O 1.267 -0.824 1.585", "O -1.245 0.577 0.370", "In -0.916 -0.709 -1.333", "O 0.227 0.681 -2.341", "O 0.391 -2.078 -0.445", "O -2.656 -1.521 -2.023", "H 0.375 2.805 3.319", "H 1.168 1.620 -1.017", "H 0.954 -1.406 0.780", "H 2.234 -0.898 1.639", "H 0.788 0.245 -3.000", "H -0.058 -2.907 -0.220", "H -1.901 0.219 0.989", "H -3.028 -0.939 -2.705"], "the reactants' complex": ["O 1.596 1.629 2.238", "In 2.018 -0.012 0.918", "O 1.913 1.078 -0.882", "O 3.759 -0.767 1.733", "O 0.032 -0.674 1.370", "In -1.685 0.425 0.679", "O -0.697 1.447 -1.000", "O -0.868 2.094 1.930", "O -3.513 1.313 0.285", "O 0.185 -1.753 -4.540", "P 0.160 -0.958 -3.258", "O 0.010 -1.846 -1.991", "O 1.629 -0.276 -3.141", "O -0.882 0.165 -3.228", "O -2.054 -1.430 -0.543", "O 1.981 -1.944 -0.324", "O -2.673 -0.614 2.517", "H 2.146 2.396 2.022", "H 1.763 0.252 -2.296", "H 4.066 -0.164 2.427", "H -0.067 -1.617 1.169", "H 2.466 1.874 -0.867", "H 0.158 1.952 2.092", "H 1.225 -1.921 -1.008", "H -3.323 -0.060 2.980", "H 0.305 1.426 -0.916", "H -1.283 2.151 2.804", "H -4.227 0.763 0.641", "H -2.818 -1.329 -1.133", "H -1.243 -1.609 -1.154", "H 2.798 -2.078 -0.829", "H -2.023 -0.874 3.192", "H -0.853 0.960 -1.885"], "saddle 1": ["O 0.262 1.964 -2.211", "In 0.337 -0.338 -2.006", "O -1.709 -0.102 -1.036", "O -0.343 -0.417 -3.974", "O 1.293 0.249 -0.164", "In 0.335 1.284 1.473", "O 1.374 3.008 2.046", "O 1.372 -0.012 2.802", "O -0.985 2.181 0.056", "O -1.327 -0.897 1.427", "P -0.932 -2.339 1.770", "O -0.900 -3.199 0.438", "O 0.571 -2.316 2.281", "O -1.832 -3.034 2.748", "O -1.425 1.191 2.987", "O 2.520 -0.213 -2.845", "O 0.530 -2.382 -1.477", "H -0.299 2.236 -2.955", "H -1.648 -0.568 -0.150", "H 0.359 -2.950 -2.243", "H -0.596 -1.329 -4.180", "H 3.076 0.418 -2.358", "H 0.922 -1.352 2.535", "H -1.436 2.959 0.416", "H 2.550 0.079 -3.772", "H 1.807 -0.495 0.186", "H 1.164 0.212 3.722", "H -1.718 0.319 2.610", "H -2.133 1.824 2.786", "H 1.050 3.758 1.526", "H -0.222 2.255 -1.372", "H -1.710 0.846 -0.726", "H -0.307 -2.840 -0.343"], "intermediate 1": ["O 1.411 0.910 2.682", "In 1.111 -1.123 2.090", "O -2.408 -0.875 -0.923", "O 1.193 -2.307 3.790", "O -0.920 -0.556 1.711", "In -1.373 0.877 0.135", "O -1.875 2.204 -1.630", "O -0.036 2.347 1.183", "O -3.141 1.637 0.933", "O 0.657 -0.403 -3.331", "P 0.749 -0.796 -1.871", "O -0.135 -2.008 -1.515", "O 2.270 -1.176 -1.582", "O 0.416 0.384 -0.919", "O 0.441 -2.969 0.856", "O 2.845 -1.261 0.897", "O -0.318 2.012 -3.749", "H 2.349 1.146 2.624", "H -1.628 -1.439 -1.231", "H 1.424 -1.757 4.553", "H -1.480 -1.342 1.616", "H -2.011 3.138 -1.408", "H 0.592 1.807 1.820", "H -2.891 -0.615 -1.724", "H -3.260 1.273 1.822", "H 3.416 -0.501 1.087", "H -0.544 2.950 1.748", "H 1.159 -3.612 0.749", "H -1.252 2.179 -2.421", "H 0.213 -2.653 -0.078", "H 2.509 -1.216 -0.575", "H 0.094 1.106 -3.616", "H 0.423 2.637 -3.726"], "saddle 2": ["O 0.249 -0.104 3.331", "In 1.382 -0.746 1.465", "O 2.165 1.203 1.456", "O 2.398 -2.252 2.436", "O -0.543 -1.097 0.749", "In -1.586 1.656 0.356", "O -2.866 -0.111 1.020", "O -1.073 1.865 2.385", "O -2.903 3.224 0.069", "O -0.785 -1.499 -2.103", "P -0.640 -0.021 -2.391", "O -1.679 0.834 -1.626", "O 0.767 0.536 -2.184", "O -1.027 0.131 -3.958", "O 0.474 2.261 -0.175", "O 2.271 -1.021 -0.610", "O 1.214 -3.232 -1.742", "H -0.304 0.707 3.014", "H 3.017 1.211 0.995", "H 2.997 -2.693 1.814", "H -0.538 -1.406 -0.178", "H -3.449 -0.433 0.313", "H -1.885 1.987 2.899", "H -0.951 1.044 -4.283", "H -3.217 3.210 -0.848", "H 1.774 -0.397 -1.216", "H 0.838 0.226 4.028", "H 0.684 1.729 -0.995", "H -2.044 -0.713 1.006", "H 1.158 1.925 0.508", "H 2.038 -1.916 -0.974", "H 0.454 -2.628 -1.970", "H 1.611 -3.477 -2.591"], "the products' complex": ["O 1.833 0.826 2.228", "In 1.912 -1.115 0.978", "O 2.723 0.220 -0.424", "O 3.168 -1.811 2.482", "O -0.182 -1.325 1.723", "In -1.021 1.561 -0.367", "O -3.018 0.414 0.083", "O 1.099 2.185 -0.835", "O -1.743 3.498 -0.196", "O -1.928 -1.131 -2.719", "P -1.071 -1.500 -1.522", "O -0.041 -2.621 -1.973", "O -1.869 -1.993 -0.306", "O -0.205 -0.288 -1.058", "O 1.688 -2.899 -0.160", "O -1.945 1.520 -2.527", "O -0.619 1.268 1.714", "H 1.940 0.624 3.171", "H 1.762 1.417 -0.662", "H 3.337 -2.754 2.334", "H -3.304 0.605 0.990", "H -2.762 -0.553 0.075", "H 1.403 2.940 -0.307", "H -2.218 3.738 -1.005", "H 2.547 -3.153 -0.531", "H 0.698 -2.777 -1.250", "H -1.353 1.927 -3.179", "H -0.799 -1.684 1.021", "H -0.502 -0.380 1.854", "H 2.791 -0.229 -1.280", "H -1.976 0.540 -2.755", "H -1.219 1.773 2.282", "H 0.874 1.156 2.120"], "saddle 3": ["O 0.958 0.554 3.258", "In 1.624 -1.027 1.799", "O 2.491 0.563 0.689", "O 2.604 -2.131 3.212", "O -0.420 -1.197 1.295", "In -1.355 0.490 0.231", "O -2.218 2.325 -0.801", "O -0.874 1.679 1.920", "O -3.323 -0.169 0.443", "O 0.423 0.959 -3.353", "P 0.499 0.134 -2.083", "O -0.883 -0.510 -1.716", "O 1.630 -0.883 -2.090", "O 0.679 1.119 -0.813", "O -0.683 -3.072 -0.796", "O 2.081 -2.313 -0.009", "O -1.289 2.946 -3.185", "H 0.562 0.185 4.064", "H 2.682 1.323 1.260", "H 3.007 -2.904 2.787", "H -0.548 -1.986 0.726", "H -1.868 2.572 -1.714", "H -0.649 2.584 1.660", "H 1.581 0.900 -0.115", "H -3.323 -0.978 0.977", "H 1.921 -1.737 -0.845", "H 0.196 1.067 2.761", "H -0.801 -2.203 -1.258", "H -3.181 2.250 -0.894", "H -1.532 -3.529 -0.880", "H 1.396 -3.002 -0.081", "H -0.605 2.218 -3.298", "H -0.784 3.772 -3.151"], "intermediate 2": ["O 0.530 0.568 2.940", "In 1.306 -1.121 1.686", "O 2.259 0.437 0.370", "O 3.029 -1.508 2.765", "O -0.673 -1.060 0.914", "In -1.445 0.647 -0.256", "O -2.151 2.437 -1.520", "O -0.746 1.962 1.274", "O -3.476 0.362 0.173", "O 0.256 0.269 -3.876", "P 0.180 -0.295 -2.459", "O -1.290 -0.669 -2.065", "O 1.140 -1.474 -2.266", "O 0.493 0.845 -1.395", "O 0.430 -2.810 3.012", "O 1.716 -2.520 -0.022", "O -1.333 2.359 -4.047", "H -0.010 1.200 2.296", "H 2.397 1.273 0.842", "H 3.754 -0.989 2.387", "H -0.856 -1.870 0.415", "H -1.872 2.405 -2.486", "H -1.494 2.425 1.678", "H 1.589 0.641 -0.386", "H -3.561 -0.346 0.830", "H 2.654 -2.764 -0.078", "H 1.242 1.102 3.326", "H 0.877 -2.912 3.869", "H -3.119 2.498 -1.526", "H -0.512 -2.689 3.219", "H 1.474 -2.083 -0.933", "H -2.062 2.125 -4.642", "H -0.726 1.553 -4.040"], "saddle 4": ["O -0.316 -0.243 2.808", "In 1.114 -1.355 1.461", "O 1.940 0.677 0.887", "O 2.601 -1.646 2.871", "O -0.571 -1.563 0.242", "In -1.444 1.180 -0.642", "O -2.835 -0.471 0.006", "O -1.166 1.693 1.368", "O -2.637 2.570 -1.610", "O 0.833 1.335 -3.752", "P 0.645 0.522 -2.482", "O -0.833 -0.022 -2.361", "O 1.669 -0.605 -2.347", "O 0.684 1.473 -1.199", "O -1.180 3.236 -3.873", "O 2.285 -2.049 -0.338", "O 0.492 -3.478 2.207", "H -0.683 0.558 2.270", "H 1.759 1.340 1.572", "H 3.215 -0.897 2.834", "H -0.321 -1.671 -0.688", "H -3.335 -0.859 -0.730", "H -2.004 2.028 1.724", "H 1.479 1.018 0.043", "H -2.825 3.315 -1.019", "H 0.702 -3.662 3.137", "H 0.121 0.128 3.590", "H -0.450 2.570 -3.855", "H -2.044 -1.097 0.186", "H -1.711 3.036 -3.064", "H 3.242 -1.953 -0.213", "H -0.459 -3.651 2.110", "H 2.036 -1.455 -1.144"]}, "run_times": ["search by a learned potential (OrbMol-v2) plus a model of solvation (33 atoms): 729 s on 32 vCPUs (Intel Xeon).", "convergence of saddles, with the descents to their ends, by B3LYP-D4 in C-PCM water, in PySCF, 15 runs (33 atoms): 467 to 2,700 s each on 16 vCPUs (AMD EPYC, Intel Xeon).", "relaxation of the lowest candidates by B3LYP-D4 in C-PCM water, in PySCF, 8 runs (33 atoms): 501 to 941 s each on 16 vCPUs (AMD EPYC, Intel Xeon).", "search by a learned potential (OrbMol-v2) plus a model of solvation, 9 runs (15 to 33 atoms): 74 to 3,211 s each on 16 vCPUs (AMD EPYC, Intel Xeon).", "vibrations by B3LYP-D4 in C-PCM water, in PySCF, 20 runs (33 atoms): 707 to 1,175 s each on 32 vCPUs (AMD EPYC, Intel Xeon).", "def2-TZVPD single points in PySCF, in four functionals in SMD water, and in ωB97M-V also in C-PCM and a vacuum, 20 runs (33 atoms): 756 to 1,442 s each on 16 vCPUs (AMD EPYC, Intel Xeon).", "relaxation of the lowest candidates by B3LYP-D4 in C-PCM water, in PySCF, 3 runs (15 to 17 atoms): 216 to 218 s each on 8 vCPUs (AMD EPYC, Intel Xeon).", "vibrations by B3LYP-D4 in C-PCM water, in PySCF, 4 runs (15 to 17 atoms): 207 to 355 s each on 16 vCPUs (AMD EPYC).", "def2-TZVPD single points in PySCF, in four functionals in SMD water, and in ωB97M-V also in C-PCM and a vacuum, 6 runs (8 to 17 atoms): 117 to 475 s each on 4 vCPUs (AMD EPYC).", "relaxation of the lowest candidates by B3LYP-D4 in C-PCM water, in PySCF, 3 runs (8 to 16 atoms): 66 to 199 s each on 4 vCPUs (AMD EPYC, Intel Xeon).", "search by a learned potential (OrbMol-v2) plus a model of solvation, 2 runs (8 to 10 atoms): 161 to 211 s each on 4 vCPUs (AMD EPYC).", "vibrations by B3LYP-D4 in C-PCM water, in PySCF, 2 runs (8 to 10 atoms): 79 to 196 s each on 4 vCPUs (AMD EPYC)."]}